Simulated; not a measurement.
{"formula": "La2RuAgGa", "space_group": "P2_1/m", "property": "optical response and colour of a metal", "method": {"name": "r²SCAN", "program": "dft", "known_error": "In our tests on 21 metals, its reflectance near 633 nm missed the measured one by 4 percentage points in the median, but by 19 to 28 in copper, TiN and AuAl₂, and in an earlier test by 38 in VN."}, "notes": ["The spectrum is that of independent particles, without local fields or spin–orbit coupling. The free electrons' damping isn't calculated, but taken as 0.1 eV. The transitions between bands are smeared by 0.1 eV, and their lifetimes, which would smooth peaks and dips, are left out.", "A reflectance is a flat surface's at normal incidence, and the colour is that of its mirror reflection in daylight. They and ε are means over polarisations. The film is free-standing and has that mean ε, and the sunlight is AM1.5G. The sphere is far smaller than the wavelength, and a value for a range is a mean over photon energy.", "r²SCAN puts the filled d bands of Ag too high, so any transitions from them begin too low, in a true metal by some tenths of an eV. r²SCAN misplaces the f levels of La, so the transitions from or to them are unreliable.", "The lowest plasmon is taken as the first energy at which ε₁ rises through zero with an ε₂ under 2, or under 5 if that zero is sharp. The strongest peak of energy loss can lie far higher. Over 8 eV ε₁ often grazes zero, so the plasmon can be many eV wide, and another zero could have counted. Its energy hasn't been tested against measurement."], "structure": {"cell": {"a": 7.638, "b": 4.283, "c": 7.942, "beta": 108.31}, "sites": [["La", "2e", 0.1369, 0.25, 0.3546], ["La", "2e", 0.2679, 0.25, 0.9546], ["Ru", "2e", 0.8643, 0.25, 0.8927], ["Ag", "2e", 0.6618, 0.25, 0.3399], ["Ga", "2e", 0.5483, 0.25, 0.6772]], "relaxed_in": "r²SCAN", "starting_structure": "a calculated one from the Alexandria database"}, "values": {"unscreened_plasma_energy_of_free_electrons_eV": 2.97, "least_unscreened_plasma_energy_over_polarisations_eV": 2.45, "polarisation_of_plasmon_and_onset": "in the direction in which the crystal conducts best", "lowest_plasmon_eV": 12.39, "interband_onset_eV": null, "reflectance_percent": {"450 nm": 54, "550 nm": 56, "633 nm": 57, "650 nm": 57}, "permittivity_at_633_nm": {"ε1": -1.9, "ε2": 22}, "interband_ε2": {"0.5 eV": 80, "0.75 eV": 52, "1 eV": 38, "1.25 eV": 29, "1.5 eV": 25, "2 eV": 21, "3 eV": 13, "5 eV": 6.3}, "plasmonic_quality_−ε1/ε2_at_633_nm": 0.09, "colour_CIELAB": {"L*": 80, "a*": 1, "b*": 2, "C*": 3}, "sunlight_absorbed_by_an_opaque_piece_percent": 40, "daylight_through_a_10_nm_film_percent": 24, "width_of_hyperbolic_range_eV": 0.0, "absorption_of_a_small_sphere_in_water_um2_per_um3": {"400 to 700 nm": 16, "700 to 1350 nm": 5.2}, "mean_interband_ε2_from_800_to_2500_nm": 41}, "ground_state": {"method": "r²SCAN", "program": "dft", "energy_above_hull_meV_per_atom": 93, "magnetic_order": "none"}, "notes_on_the_results": {"notes": ["The free electrons' plasma energy is 2.97 eV (3.5 along b, 2.9 at 17° from c and 2.5 at 35° from a). The plasmon is given for light polarised in the direction in which the crystal conducts best. With the transitions between bands, the lowest plasmon lies at 12.39 eV, where that polarisation's ε₁ rises through zero and ε₂, with the free electrons' part, is 0.68.", "For light polarised in the direction in which the crystal conducts best, the ε₂ of the transitions between bands is already over 1 at 0.3 eV, the lowest energy that is looked at, so no onset is given. A clear window, in which it stays under 1 just above the plasmon, is looked for only where the plasmon lies under 5 eV.", "At 633 nm, by axis, ε is −5.9 + 21i along b, −3.8 + 22i at 30° from a and 4.2 + 22i at 12° from c. Depending on the polarisation, the reflectance runs from 53 to 60%, a contrast of 8 points by the unrounded values.", "The absorption of a small sphere of it in water has no strong, clear peak between 0.5 and 5 eV, but rises to 81 μm² per μm³ by 5 eV. The sphere's plasmon needs ε₁ near −3.5 and a small ε₂.", "From 1.43 eV to 2.54 eV, ε₁ is negative for one polarisation and positive for another, and that is the widest of several such stretches. But to count as hyperbolic it has to be larger in size than ε₂ in both, and no such range is 0.05 eV wide. Within that stretch it comes nearest at 1.84 eV, where ε is −7.3 + 22i along b and 4.8 + 21i at 9° from c."]}, "run_times": {"this_property": ["r²SCAN single point with independent-particle optics (10 atoms, 240 k-points, 120-point k-mesh for the optics, 199 bands, k·p interpolation between the k-points): 47 s on 16 vCPUs (AMD EPYC)."]}}